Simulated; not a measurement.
{"formula": "Ag2InGaO4", "space_group": "P-3m1", "property": "lattice thermal conductivity", "of": {"temperature_K": 600}, "method": {"name": "the phonons' Boltzmann equation with three-phonon, four-phonon and isotope scattering, and wave-like tunnelling between branches, on forces from r²SCAN", "program": "The DFT code, phono3py 4.13 and FourPhonon 1.3, with our own scripts for the force constants", "known_error": "In our test of r²SCAN near 300 K on 7 crystals with such strongly damped phonons, it was typically a factor of 1.4 from the measured value, and mostly too low."}, "notes": ["In and Ga are ordered here on sites with like surroundings, over which a real sample may mix them at random. The conductivity is the ordered model's. Scattering by disorder is left out, so the disordered alloy's may be several times lower, above all where it mixes unlike masses.", "The conductivity is a mean over directions, for the perfect lattice as it is at 0 K, whether or not that survives to this temperature.", "The force constants were fitted to the forces in 108 randomly displaced supercells, with Born charges found by perturbation theory with r²SCAN.", "The strongest bonds set the cubic forces' share, which says little of a loosely held atom.", "The carriers' medians are weighted by the heat that each mode carries, and that of the free path needn't be the product of the other two. These medians follow whichever modes still carry the heat, so more scattering can raise them.", "Branches are counted from the lowest at each wavevector.", "The phonons' mesh has 1,445 wavevectors, and a listed mode's share of the heat is that of all its equivalent wavevectors together. The modes nearest Γ also stand for the longer waves that the mesh misses, so their shares, and those of the lowest frequencies, depend on the mesh. The four-phonon rates are sampled at random, so the lifetime and share of a mode that is scattered mostly that way can be far off.", "Tunnelling between branches is in the conductivity, and is left out of the shares of the heat and of the medians.", "The grains' walls are taken to scatter every phonon. The values by axis within one grain have the bulk crystal's tunnelling.", "An element's sites are numbered in the order in which the structure lists them.", "Wavevectors q are in the reciprocal axes of the conventional cell.", "The remaining notes are on the crystal's structure and ground state.", "r²SCAN puts Cu's and Ag's filled d levels too high, so such a compound's gap is typically 0.8 to 1.5 eV too narrow, and can close."], "caution": "Some of these results are doubtful; see the notes after them.", "structure": {"cell": {"a": 3.129, "c": 12.581}, "sites": [["Ag", "2d", "1/3", "2/3", 0.2575], ["In", "1a", 0, 0, 0], ["Ga", "1b", 0, 0, 0.5], ["O", "2d", "1/3", "2/3", 0.0915], ["O", "2d", "1/3", "2/3", 0.4242]], "relaxed_in": "r²SCAN", "starting_structure": "a calculated one from the Open Quantum Materials Database"}, "values": {"conductivity_W_per_m_K": 6.0, "conductivity_by_axis_W_per_m_K": {"a": 5.1, "b": 5.1, "c": 7.8}, "isotopically_pure_conductivity_W_per_m_K": 6.0, "conductivity_in_100_nm_grains_W_per_m_K": 4.6, "conductivity_by_axis_within_one_100_nm_grain_W_per_m_K": {"a": 4.2, "b": 4.2, "c": 5.2}, "frequency_below_which_heat_is_carried_in_100_nm_grains_cm-1": {"50%": 101, "90%": 245}, "percent_of_heat_by_the_lowest_three_branches_in_100_nm_grains": 25, "lattice_thermal_diffusivity_mm2_per_s": 2.1, "isochoric_heat_capacity_MJ_per_m3_K": 2.93, "heat_carriers": {"median_free_path_nm": 18, "median_speed_km_per_s": 3.1, "median_lifetime_ps": 5.2, "percent_of_heat_capacity_that_carries_half_the_heat": 1.5}, "frequency_below_which_heat_is_carried_cm-1": {"50%": 77, "90%": 207}, "percent_of_heat_by_frequency_cm-1": {"0 to 50": 40, "50 to 100": 21, "100 to 150": 20, "150 to 200": 8, "200 to 250": 5, "250 to 300": 1, "300 to 350": 0, "350 to 400": 1, "over 400": 5}, "percent_of_heat_by_branch": {"1": 14, "2": 13, "3": 5, "4": 7, "5": 10, "6": 10, "7 to 24": 41}, "modes_that_carry_the_most_heat": [{"branch": 5, "at": "q = (0, 0, 1/5)", "equivalent_wavevectors": 2, "frequency_cm-1": 39, "speed_km_per_s": 7.2, "lifetime_ps": 64, "percent_of_heat": 4.5}, {"branch": 2, "at": "q = (1/17, 1/17, 1/5)", "equivalent_wavevectors": 12, "frequency_cm-1": 37, "speed_km_per_s": 4.4, "lifetime_ps": 23, "percent_of_heat": 3.3}, {"branch": 1, "at": "q = (1/17, 0, 0)", "equivalent_wavevectors": 6, "frequency_cm-1": 9, "speed_km_per_s": 1.4, "lifetime_ps": 200, "percent_of_heat": 2.4}, {"branch": 4, "at": "q = (1/17, 0, 1/5)", "equivalent_wavevectors": 6, "frequency_cm-1": 43, "speed_km_per_s": 5.1, "lifetime_ps": 18, "percent_of_heat": 2.2}, {"branch": 4, "at": "q = (0, 1/17, 1/5)", "equivalent_wavevectors": 6, "frequency_cm-1": 44, "speed_km_per_s": 4.7, "lifetime_ps": 18, "percent_of_heat": 1.8}, {"branch": 2, "at": "q = (2/17, 0, 1/5)", "equivalent_wavevectors": 6, "frequency_cm-1": 39, "speed_km_per_s": 4.6, "lifetime_ps": 22, "percent_of_heat": 1.6}, {"branch": 3, "at": "q = (1/17, 0, 0)", "equivalent_wavevectors": 6, "frequency_cm-1": 35, "speed_km_per_s": 4.1, "lifetime_ps": 14, "percent_of_heat": 1.3}, {"branch": 1, "at": "q = (0, 0, 1/5)", "equivalent_wavevectors": 2, "frequency_cm-1": 7, "speed_km_per_s": 1.3, "lifetime_ps": 500, "percent_of_heat": 1.2}], "heat_capacity_weighted_anharmonic_linewidth_percent_of_frequency": 5.8, "that_linewidth_without_four_phonon_scattering_percent": 3.7, "cubic_forces_at_classical_thermal_displacements_percent_of_harmonic": 26, "four_phonon_percent_of_heat_carrying_phonons_scattering": 20, "tunnelling_percent_of_conductivity": 7}, "ground_state": {"method": "r²SCAN", "program": "dft", "energy_above_hull_meV_per_atom": 49, "magnetic_order": "none"}, "notes_on_the_results": {"notes": ["The conductivity would be 38% higher without four-phonon scattering, and unchanged in the relaxation-time approximation.", "Our own correction for the longest sound waves, which phono3py's mesh samples poorly, gives 7% of the conductivity.", "Tunnelling isn't calculated again for the mean values without four-phonon scattering, with one isotope of each element and in grains, but is held at 0.41 W/(m K).", "By the fitted force constants, the lowest optical mode at Γ is 30 cm⁻¹, moving the atoms mostly perpendicular to c, with 41% of its kinetic energy on In, 32% on Ga and 25% on O (14% on O2 and 11% on O1); and the lowest mode of the waves that double the cell, at A, is 17 cm⁻¹, moving the atoms mostly perpendicular to c, with 57% of its kinetic energy on In, 28% on Ag and 16% on O (16% on O1). Under 40 cm⁻¹ the fit can be off by tens of cm⁻¹, and can hide a weak instability.", "At 600 K its phonons are strongly damped. Heat then also shifts their frequencies, which is left out, and can change the value by a third or more.", "A separate calculation of its harmonic spectrum, by frozen waves, found no imaginary mode at its own wavevectors."]}, "run_times": {"this_property": ["Drawing of randomly displaced supercells: 1 s on 4 vCPUs (AMD EPYC).", "r²SCAN single point, 70 runs: from 10 s (24 atoms, 18 k-points) to 32 s (40 atoms, 12 k-points) on 4 vCPUs (AMD EPYC), summing to 25 min.", "r²SCAN single point, 42 runs: from 9 s (32 atoms, 24 k-points) to 22 s (40 atoms, 24 k-points) on 16 vCPUs, summing to 11 min.", "r²SCAN DFPT permittivity and Born charges with their ground state (8 atoms, 225 k-points, further k-points of its own for the field's response): 25 s on 16 vCPUs (Intel Xeon).", "phono3py and FourPhonon, phonon Boltzmann transport with three-phonon scattering and randomly sampled four-phonon processes, after a fit of force constants to given forces (8 atoms, 1,445 three-phonon q-points): 6.2 min on 16 vCPUs (Intel Xeon).", "Together these used 6.3 vCPU-hours."]}}